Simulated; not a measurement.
{"formula": "CaLa3N4", "space_group": "Pm-3m", "property": "magnetocrystalline anisotropy and orbital moments", "method": {"name": "r²SCAN with spin–orbit coupling, by second variation with a local stand-in for r²SCAN's exchange–correlation kernel in the spins' response", "program": "dft", "known_error": "We haven't tested its orbital moments against measurements."}, "notes": ["Orbital moments are means over a site's atoms, within atomic spheres, in second variation, and positive where parallel to the atom's spin.", "The finest k-mesh has 256 points, with 87 empty bands and a smearing of 0.1 eV.", "An element's sites are numbered as they come in the structure."], "caution": "The crystal's structure or ground state is in some doubt; see the notes after the results.", "structure": {"cell": {"a": 5.208}, "sites": [["Ca", "1a", 0, 0, 0], ["La", "3c", 0, 0.5, 0.5], ["N", "1b", 0.5, 0.5, 0.5], ["N", "3d", 0.5, 0, 0]], "relaxed_in": "r²SCAN", "starting_structure": "a calculated one from the Alexandria database"}, "values": {"anisotropy_constant_MJ_per_m3": null, "spin_magnetisation_T": 0.07, "orbital_moments_μB": {"spins along a": {"La": 0.003, "N1": -0.006, "N2": -0.008}}}, "ground_state": {"method": "r²SCAN", "program": "dft", "energy_above_hull_meV_per_atom": 72, "magnetic_order": "ferromagnetic", "kind_of_order_is_decided_in_this_method": false}, "notes_on_the_results": {"notes": ["Spin–orbit coupling is added to the collinear state by second variation. In r²SCAN the spin moments within atomic spheres are N1 0.04, N2 0.27 μB.", "The crystal and its order are cubic, so to second order in the coupling no direction is favoured. The fourth-order constant that is left isn't calculated. In a metal it is usually some hundredths of a MJ/m³, but can be much more where an atom has a large orbital moment.", "The remaining notes are on the crystal's structure and ground state.", "The magnetic order is undecided, since the lowest states are too close to rank with confidence. DFT often gives a metal weak moments that the real one lacks, so this one's may not be real."]}, "run_times": {"this_property": ["r²SCAN single point with force-theorem magnetic anisotropy (8 atoms, 256 k-points, spin-polarised): 34 s on 4 vCPUs (AMD EPYC)."]}}